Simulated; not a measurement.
{"formula": "Cs2AlTe3O12", "space_group": "R-3m", "property": "magnetic ground state among collinear orders", "method": {"name": "r²SCAN", "program": "dft", "known_error": "On oxides and halides that come out as metals without a U in our tests, it told rightly whether a magnet has a net moment or is an antiferromagnet in 25 of 44, and gave moments to 32 of 38 that have no magnetic order. Its competing phases and elements may have used any of our builds. Put on one zero, their energies agreed within 0.13 meV per atom in nine of ten, but about one magnetic run in fifty ended in another state."}, "notes": ["The moments are spins alone, and a site's is that within a sphere whose radius is about 0.4 of its atom's shortest bond.", "A label such as O1 counts that element's sites, in the structure's order.", "The values with spin–orbit coupling rest on a further run, with no atom moved and the spins started along c. All the others leave it out.", "Without a U, r²SCAN can turn an insulating oxide or halide with moments into a metal.", "r²SCAN can give a metal moments that are too large, or that the real one lacks, and can choose the wrong order."], "caution": "Some of these results are doubtful; see the notes after them.", "structure": {"cell": {"a": 7.216, "c": 17.067}, "sites": [["Cs", "6c", 0, 0, 0.3707], ["Al", "3a", 0, 0, 0], ["Te", "9d", 0.5, 0, 0.5], ["O", "18h", 0.1266, 0.8734, 0.9389], ["O", "18h", 0.1304, 0.8696, 0.1934]], "relaxed_in": "r²SCAN", "starting_structure": "a calculated one from the Materials Project"}, "values": {"magnetic_order": "ferromagnetic", "kind_of_order_is_decided_in_this_method": false, "net_moment_μB_per_formula_unit": 1.0, "magnetisation_T": 0.045, "site_moments_μB": {"O1": 0.13}, "spin_polarisation_at_fermi_level_percent": -100, "whole_band_gap_of_the_insulating_spin_eV": 2.24, "with_spin_orbit": {"net_spin_moment_μB_per_formula_unit": 1.0}, "without_it_on_the_same_k_points": {"net_spin_moment_μB_per_formula_unit": 1.0}, "list_of_orders": [{"order": "parallel spins", "energy_meV_per_magnetic_atom": 0}, {"order": "no moments", "energy_meV_per_magnetic_atom": 10.8}]}, "ground_state": {"method": "r²SCAN", "program": "dft", "energy_above_hull_meV_per_atom": 7}, "notes_on_the_results": {"notes": ["By their coarse meshes of k-points, the list's energies can be several meV off.", "The polarisation is averaged over about 0.1 eV, and is negative since it favours the minority spin.", "The magnetic order is undecided, since a rougher run with opposed spins, which are slight within the atomic spheres, ended near or below parallel spins and wasn't followed up. The values are for the lowest of the other states.", "No state is clearly lower than this one, of those found from seven collinear starts. The list's distances and energies, per magnetic atom, are from rougher runs with fewer k-points, on the structure relaxed from parallel spins. With the two compared states relaxed and with the full k-points, the best other state lies 10.9 meV per magnetic atom higher. One rougher run, whose opposed spins are slight within the atomic spheres, ended 3.6 meV per magnetic atom above parallel spins, and isn't counted among the other states. So parallel spins may lead by less or not at all. The atoms that count as magnetic here are half of the O.", "The ground state's Fermi level lies about 0.2 eV below a gap of about 1.8 eV, with 1 hole between them for every 18 atoms. It is a half-metal, with its gap in the majority spin."]}}